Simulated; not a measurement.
{"formula": "Ba2CaReO6", "space_group": "P-1", "property": "infrared spectrum", "method": {"name": "PBEsol+U (U = 2.5 eV on Re), from the harmonic vibrations at Γ and the Born charges", "program": "dft", "known_error": "In our tests of r²SCAN on 200 measured infrared and Raman lines of 41 crystals, half of the frequencies were within 1.6% and nine in ten within 7%, soft ones worst, but no intensity was compared with a measurement; none of those tests was on a magnet or was in PBEsol+U."}, "notes": ["By symmetry, the optical modes are 4Ag + 4Eg, seen in Raman spectra alone; and 5Au + 5Eu, seen in infrared spectra alone.", "Only a few kinds of bond are examined in naming a mode's motion, so it may also stretch others.", "The magnetic order has less symmetry than the atoms, and the modes are averaged over its domains, so any splitting that it causes is left out.", "The lines are at their harmonic, transverse frequencies. Stability away from Γ wasn't calculated. Intensities are areas, averaged over directions and for a mole of the formula as it's written. A relative one has the largest as 100, and is null where symmetry forbids the line. Brackets give the direction of the field that is absorbed. Only the main shares of the kinetic energy are given.", "The remaining notes are on the crystal's structure and ground state.", "The crystal's structure is within 0.1 Å of space group R-3.", "The ground state's two gaps alone don't show whether spin–orbit coupling has inverted the bands.", "The magnetic orders were compared without spin–orbit coupling, which is strong on Re, and can change which is lowest.", "r²SCAN can choose the wrong magnetic order, or give one to a crystal that really has none."], "caution": "Some of these results are doubtful; see the notes after them.", "values": {"infrared_active_lines": 10, "strongest_line_cm-1": 599, "its_intensity_km_per_mol": 3077, "total_intensity_km_per_mol": 10261, "highest_polar_longitudinal_frequency_cm-1": 651, "lines": [{"frequency_cm-1": 58, "symmetry": "Eg", "relative_intensity": null, "raman_active": true, "kinetic_energy": "O 96%", "motion": "turns ReO₆ groups"}, {"frequency_cm-1": 96, "symmetry": "Ag", "relative_intensity": null, "raman_active": true, "kinetic_energy": "Ba 100%"}, {"frequency_cm-1": 98, "symmetry": "Au (∥ c)", "relative_intensity": 11, "raman_active": false, "kinetic_energy": "Ba 53%, Re 27%, O 18%"}, {"frequency_cm-1": 102, "symmetry": "Eg", "relative_intensity": null, "raman_active": true, "kinetic_energy": "Ba 96%"}, {"frequency_cm-1": 108, "symmetry": "Eu (⊥ c)", "relative_intensity": 18, "raman_active": false, "kinetic_energy": "Ba 53%, Re 27%, O 17%"}, {"frequency_cm-1": 123, "symmetry": "Ag", "relative_intensity": null, "raman_active": true, "kinetic_energy": "O 100%", "motion": "turns ReO₆ groups"}, {"frequency_cm-1": 225, "symmetry": "Eu (⊥ c)", "relative_intensity": 26, "raman_active": false, "kinetic_energy": "O 93%", "motion": "bends ReO₆ groups"}, {"frequency_cm-1": 229, "symmetry": "Au (∥ c)", "relative_intensity": 5, "raman_active": false, "kinetic_energy": "O 93%", "motion": "bends ReO₆ groups"}, {"frequency_cm-1": 271, "symmetry": "Au (∥ c)", "relative_intensity": 26, "raman_active": false, "kinetic_energy": "Ca 64%, O 35%"}, {"frequency_cm-1": 274, "symmetry": "Eu (⊥ c)", "relative_intensity": 36, "raman_active": false, "kinetic_energy": "Ca 72%, O 26%"}, {"frequency_cm-1": 312, "symmetry": "Au (∥ c)", "relative_intensity": 14, "raman_active": false, "kinetic_energy": "O 44%, Re 36%, Ca 20%", "motion": "bends ReO₆ groups"}, {"frequency_cm-1": 327, "symmetry": "Eu (⊥ c)", "relative_intensity": 40, "raman_active": false, "kinetic_energy": "O 54%, Re 33%", "motion": "bends ReO₆ groups"}, {"frequency_cm-1": 368, "symmetry": "Ag", "relative_intensity": null, "raman_active": true, "kinetic_energy": "O 100%", "motion": "bends ReO₆ groups"}, {"frequency_cm-1": 378, "symmetry": "Eg", "relative_intensity": null, "raman_active": true, "kinetic_energy": "O 100%", "motion": "bends ReO₆ groups"}, {"frequency_cm-1": 494, "symmetry": "Eg", "relative_intensity": null, "raman_active": true, "kinetic_energy": "O 100%", "motion": "stretches Re–O antisymmetrically"}, {"frequency_cm-1": 580, "symmetry": "Au (∥ c)", "relative_intensity": 60, "raman_active": false, "kinetic_energy": "O 95%", "motion": "stretches Re–O antisymmetrically"}, {"frequency_cm-1": 599, "symmetry": "Eu (⊥ c)", "relative_intensity": 100, "raman_active": false, "kinetic_energy": "O 95%", "motion": "stretches Re–O antisymmetrically"}, {"frequency_cm-1": 798, "symmetry": "Ag", "relative_intensity": null, "raman_active": true, "kinetic_energy": "O 100%", "motion": "stretches Re–O symmetrically"}]}, "structure": {"cell": {"a": 5.902, "b": 5.903, "c": 5.905, "alpha": 60.42, "beta": 60.38, "gamma": 60.36}, "sites": [["Ba", "2i", 0.2501, 0.2501, 0.2503], ["Ca", "1a", 0, 0, 0], ["Re", "1h", 0.5, 0.5, 0.5], ["O", "2i", 0.2517, 0.2912, 0.7331], ["O", "2i", 0.2704, 0.7508, 0.7061], ["O", "2i", 0.2903, 0.7276, 0.2528]], "relaxed_in": "r²SCAN", "starting_structure": "a measured one from the Crystallography Open Database"}, "ground_state": {"method": "r²SCAN", "program": "dft", "energy_above_hull_meV_per_atom": 0, "magnetic_order": "antiferromagnetic", "kind_of_order_is_decided_in_this_method": false}, "notes_on_the_results": {"notes": ["In r²SCAN the gap is under 0.3 eV, so the crystal was relaxed again in PBEsol+U, with a U of 2.5 eV on Re. These results are for that crystal, and the structure that is given is the one from which it began. The new cell is 1.9% smaller, with the space group R-3, and its gap on the k-mesh is 0.39 eV. Any axes, sites and symmetries in these results are that group's.", "The Born charges, as means over directions and each element's atoms, are 2.80 for Ba, 3.31 for Ca, 6.38 for Re and −2.55 for O. A line's dipole needn't follow from the mean Born charges, since their principal values run from −4.10 to −1.59 for O.", "Spin–orbit coupling may invert the bands, and these values, which leave it out, could then be far off.", "The remaining notes are on the crystal's structure and ground state.", "The crystal's relaxation began in space group I4/m with 10 atoms in the primitive cell, and didn't keep that symmetry.", "Without a U, the gap in r²SCAN of a compound with moments on an open d shell can be several times too narrow."]}, "run_times": {"this_property": ["PBEsol+U single point, 4 runs (20 atoms, spin-polarised): from 11 s (24 k-points, light settings) to 33 s (32 k-points) on 4 vCPUs (Intel Xeon), summing to 72 s.", "PBEsol+U single point (20 atoms, 192 k-points, spin-polarised): 14 s on 16 vCPUs (AMD EPYC).", "PBEsol+U search for the lowest filling of the orbitals, 2 runs (20 atoms, 12 k-points, spin-polarised, light settings): 9 s to 3.4 min each on 4 vCPUs (Intel Xeon).", "PBEsol+U relaxation, 2 runs (20 atoms, spin-polarised): 24 s (168 k-points, 2 steps) and 33 s (75 k-points, 7 steps) on 16 vCPUs (Intel Xeon).", "PBEsol+U single point with band energies, 3 runs (20 atoms, 168 k-points, spin-polarised): from 12 s (bands at 45 k-points) to 58 s (bands at 275 k-points) on 16 vCPUs, summing to 1.8 min.", "PBEsol+U DFPT Γ-point phonons, permittivity and Born charges with their ground state (20 atoms, 168 k-points, further k-points of its own for the field's response, spin-polarised): 12 min on 16 vCPUs (Intel Xeon).", "Together these used 4.3 vCPU-hours."]}}